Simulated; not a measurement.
{"formula": "La2Hf2O7", "space_group": "Cmc2_1", "property": "electronic permittivity and Born charges", "method": {"name": "HSE06 perturbation theory, with the ions held, on the structure from r²SCAN", "program": "dft", "known_error": "In our tests of HSE06 on 19 crystals without moments, the electronic permittivity was typically 2% from the measured one, and at worst 35% too low."}, "notes": ["The indices and the reflectance, at normal incidence, hold well below the gap and above the vibrations, and the polarisability is by Clausius and Mossotti's relation. A single permittivity is a mean over directions, and the single index and the reflectance follow from the mean electronic permittivity. The principal indices are listed lowest first, and the birefringence is their spread.", "Tensors have x along a and y in the plane of a and b, and a Born tensor is that of the atom at its site's listed position, with a row for each direction of the field. An element's sites are numbered in the structure's order.", "The structure's stability wasn't tested in HSE06.", "The values leave out spin–orbit coupling.", "The remaining notes are on the crystal's structure and ground state.", "The gap in r²SCAN is typically 20 to 30% too narrow, by our tests."], "structure": {"cell": {"a": 4.076, "b": 27.328, "c": 5.754}, "sites": [["La", "4a", 0, 0.0572, 0], ["La", "4a", 0, 0.215, 0.4316], ["Hf", "4a", 0, 0.3418, 0.4513], ["Hf", "4a", 0, 0.446, 0.9676], ["O", "4a", 0, 0.0426, 0.4453], ["O", "4a", 0, 0.1495, 0.9508], ["O", "4a", 0, 0.2842, 0.6791], ["O", "4a", 0, 0.2911, 0.1886], ["O", "4a", 0, 0.39, 0.7403], ["O", "4a", 0, 0.4104, 0.2729], ["O", "4a", 0, 0.4866, 0.6432]], "relaxed_in": "r²SCAN", "starting_structure": "a guess, made by putting other elements into another crystal's structure, and relaxing or resizing it with learned potentials"}, "values": {"electronic_permittivity": 4.02, "refractive_index": 2.01, "principal_refractive_indices": [1.987, 1.997, 2.032], "birefringence": 0.045, "reflectance_below_the_gap": 0.112, "electronic_polarisability_Å3_per_formula_unit": 19.2, "electronic_permittivity_tensor": [[4.13, 0, 0], [0, 3.95, 0], [0, 0, 3.99]], "born_charges_e": [{"site": "La1", "mean": 4.03, "tensor": [[4.63, 0, 0], [0, 3.84, -0.31], [0, -0.22, 3.63]]}, {"site": "La2", "mean": 4.12, "tensor": [[4.34, 0, 0], [0, 3.67, 0.21], [0, 0.17, 4.34]]}, {"site": "Hf1", "mean": 5.32, "tensor": [[5.49, 0, 0], [0, 5.98, 0.49], [0, 0.05, 4.48]]}, {"site": "Hf2", "mean": 5.21, "tensor": [[5.13, 0, 0], [0, 4.67, 0.26], [0, 0.31, 5.84]]}, {"site": "O1", "mean": -2.64, "tensor": [[-4.12, 0, 0], [0, -1.64, 0.19], [0, 0.16, -2.18]]}, {"site": "O2", "mean": -2.7, "tensor": [[-4.43, 0, 0], [0, -2.26, 0.14], [0, 0.02, -1.41]]}, {"site": "O3", "mean": -2.67, "tensor": [[-2.29, 0, 0], [0, -2.95, 0.42], [0, 0.19, -2.75]]}, {"site": "O4", "mean": -2.61, "tensor": [[-2.29, 0, 0], [0, -2.63, -0.71], [0, -0.47, -2.9]]}, {"site": "O5", "mean": -2.64, "tensor": [[-1.81, 0, 0], [0, -3.13, -1.37], [0, -1.19, -2.97]]}, {"site": "O6", "mean": -2.71, "tensor": [[-2.11, 0, 0], [0, -2.66, 0.93], [0, 1.17, -3.36]]}, {"site": "O7", "mean": -2.72, "tensor": [[-2.54, 0, 0], [0, -2.88, 0.66], [0, 0.84, -2.72]]}]}, "ground_state": {"method": "r²SCAN", "program": "dft", "energy_above_hull_meV_per_atom": 64, "magnetic_order": "none"}, "notes_on_the_results": {"notes": ["The remaining notes are on the crystal's structure and ground state.", "The crystal lies 64 meV per atom above another structure of this formula, one from the Materials Project in space group Fd-3m."]}, "run_times": {"this_property": ["HSE06 single point (22 atoms, 15 k-points): 28 s on 16 vCPUs (AMD EPYC).", "HSE06 DFPT permittivity and Born charges with their ground state (22 atoms, 15 k-points): 12 min on 16 vCPUs (AMD EPYC).", "Together these used 3.4 vCPU-hours."]}}